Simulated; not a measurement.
{"material": "perovskite SrZrO₃ with 1 Cd for Sr in 8 formula units, stress-free", "wanted": "its permittivity, soft modes and gap, as a capacitor's dielectric", "series": ["perovskite SrMO₃ with 1 Cd for Sr in 8 formula units, stress-free: M changes", "perovskite SrZrO₃ with 1 M for Sr in 8 formula units, stress-free: M changes", "perovskite AZrO₃ with 1 Cd for A in 8 formula units, stress-free: A changes"], "method": "Plane-wave PAW DFT in VASP 6.6.1 (a patched build, r10), at 0 K and without spin, in a neutral periodic cell, Sr₇CdZr₈O₂₄. It has a cutoff of 600 eV, mostly the GW potentials, a correction for Pulay stress, and 8 k-points, moved a quarter of a step off Γ. The learned potential PET-MAD searched for distortions from 34 shaken starts, and PBEsol relaxed its lowest 2 minima and went on from the lowest. Each functional relaxed the atoms and the lattice itself, and went on downhill wherever a vibration at Γ was unstable, alone or with a strain, whose stiffness was taken from the learned potential. So only distortions with this cell's period were tried. Force constants are by central differences: along all 117 directions in PBEsol, and along the soft and polar ones (21 in r²SCAN+rVV10 and 23 in the LDA) in the others, with PBEsol's between the rest. Optical permittivities and Born charges are by perturbation theory, which VASP doesn't have for meta-GGAs. So each permittivity that is labelled r²SCAN+rVV10 has that functional's structure and forces, but PBEsol's optical part and Born charges on that structure. For fields of 1 MV/cm, the atoms are relaxed at fixed strain under the field's forces on their zero-field Born charges, with the symmetry that the field leaves. Gaps are on a finer mesh through Γ. A hybrid's is for the r²SCAN+rVV10 structure, as PBEsol's gap there plus the hybrid's change from it on a coarse mesh. The dielectric-dependent hybrid is PBE0 with its share of exact exchange set to 1 over PBEsol's mean optical permittivity there.", "definitions": "Permittivities are relative and at fixed strain, for one domain with classical ions at 0 K, and have no part from moving walls, hopping defects or carriers. a, b and c are the conventional axes of the ideal perovskite structure, as this cell deforms them. Where it shears them, values along a, b and c are along the three perpendicular directions that lie nearest to them. A mean is a third of the trace. A numerical range is for every force constant being 0.1 eV/Å² stiffer or softer, and a permittivity is given as over a value where a direction that carries a dipole is too flat to resolve. The permittivity between two fields is the change in electric displacement over the change in field, each applied to the relaxed cell. An axis's soft mode is the lowest transverse vibration that gives at least a tenth of the ions' permittivity along it, or else the one that gives most. Where several give about a tenth, a slight change in the forces can change which that is. A negative frequency is an imaginary one. A polar distortion is one that allows a polarisation which the ions on their ideal sites wouldn't, and may be only a dopant's off-centring. Shifts are from the nearest ideal sites, less the anions' mean shift. Their polarisation has no part from the electrons, and includes that of the atoms that move around a dopant or vacancy, which isn't ferroelectricity. Space groups hold within 0.012 Å, and coordinations are Hoppe's effective ones. A cell's framework is the bonds of the cations on Zr's sites, up to 1.3 times each one's mean length. The cell counts as its phase while it keeps most of the ideal framework's bonds, gains few others, and keeps roughly its shape, so it may be tilted, distorted, or rebuilt around a dopant.", "known_errors": ["Against measurements, where the first method is judged by marks that were set beforehand. In these checks alone, a cell with any polar distortion counts as having a 1/ε of 0, since none of the measured crystals is ferroelectric.", "1/ε of zirconates, hafnates, scandates and like perovskites at room temperature, in r²SCAN+rVV10, PBEsol and the LDA: 22 values are off by a mean 10%, 13% and 11%, or with signs −2.5%, −8% and −2.3% (mark 20%). That passes.", "1/ε between undoped oxides or their axes, in r²SCAN+rVV10, PBEsol and the LDA: 20 changes are off by 23%, 24% and 26% of their mean size (mark 50%); the sign is right in 20, 20 and 20 of 20 (mark 80%). That passes. Scored again afterwards, with each polar cell's own permittivity: 20 changes are off by 24%, 26% and 26% of their mean size; the sign is right in 20, 19 and 20 of 20.", "1/ε with doping or alloying, in rutile, perovskites and MgO, where Al in rutile has only a sign, in r²SCAN+rVV10, PBEsol and the LDA: 7 changes are off by 132%, 122% and 136% of their mean size (mark 50%); the sign is right in 8, 5 and 7 of 10 (mark 80%). That misses. Scored again afterwards, with each polar cell's own permittivity: 7 changes are off by 62%, 72% and 63% of their mean size; the sign is right in 8, 6 and 7 of 10.", "The permittivity in a field has no check against measurements for such oxides.", "Undoped oxides' soft modes at room temperature, in r²SCAN+rVV10, PBEsol and the LDA: 11 values are off by a mean 17%, 27% and 15%, or with signs −14%, −27% and −9% (mark 15%). That misses.", "Undoped oxides' lattice constants at room temperature, in r²SCAN+rVV10, PBEsol and the LDA: 12 values are off by a mean 0.2%, 0.3% and 1.2%, or with signs −0.2%, −0.3% and −1.2% (mark 0.5%). That passes.", "Undoped oxides' optical permittivity, which for the first method is PBEsol's on its structure, in r²SCAN+rVV10, PBEsol and the LDA: 7 values are off by a mean 15%, 16% and 15%, or with signs 15%, 16% and 15% (mark 10%). That misses.", "Undoped oxides' gaps, mostly optical ones, in HSE06, the dielectric-dependent hybrid, r²SCAN+rVV10, PBEsol and the LDA: 18 values are off by a mean 8%, 6%, 29%, 42% and 40%, or with signs −2.6%, 3.0%, −29%, −42% and −40% (mark 10%); 11 changes are off by 38%, 20%, 38%, 48% and 43% of their mean size (mark 50%); the sign is right in 10, 11, 10, 9 and 10 of 11 (mark 80%). That passes.", "A ferroelectric cell's permittivity is that of one frozen domain. So a dopant or strain that makes it more polar can lower it here, and yet raise it at room temperature, by bringing the Curie point nearer. No such permittivity has a check against measurements.", "A finer k-mesh moved a soft mode's force constant by up to 0.1 eV/Å² in rutile, anatase and SrTiO₃, which is about 3% of a permittivity of 100, and 30% of one of 1,000. Equivalent axes can differ by as much. Four cases were repeated whole on finer meshes, which moved their gaps by under 1%.", "In the first 63 repeats in Quantum ESPRESSO, with other potentials, PBEsol's 1/ε differed by a median 3%. Soft crystals differed more: KTaO₃'s permittivity was about 330 here and 2,500 there, and BaO's 109 and 75.", "A doped cell is one arrangement, and not an average over them. So the arrangement, and the cell's shape, can decide the sign of a change, and of a trend with the share.", "The learned potential slightly favours polar forms. Of the first 135 cells that were searched again from another seed, two ended lower, by 1 and 4 meV per formula unit. "], "doubts": ["Some of these results are doubtful; see the notes after them."], "static_permittivity_along_a_b_c": {"r²SCAN+rVV10": [35.3, 34.8, 36.7]}, "mean_static_permittivity": {"r²SCAN+rVV10": 35.6}, "principal_static_permittivities": {"r²SCAN+rVV10": [32.4, 35.3, 39.1]}, "its_share_of_the_ions'_permittivity": {"r²SCAN+rVV10": [0.13, 0.1, 0.2]}, "gap_eV": {"r²SCAN+rVV10": 4.24, "HSE06": 5.29, "dielectric-dependent hybrid": 5.67}, "dielectric-dependent_hybrid's_share_of_exact_exchange": 0.209, "space_group": {"r²SCAN+rVV10": "Pm, with a polar distortion", "PBEsol": "Pm, with a polar distortion", "LDA": "Pm, with a polar distortion"}, "a_b_c_A": {"r²SCAN+rVV10": [4.093, 4.088, 4.075]}, "angles_deg": {"r²SCAN+rVV10": [89.7, 90.0, 90.0]}, "volume_per_formula_unit_A3": {"r²SCAN+rVV10": 68.17}, "mean_polar_shift_of_Zr_along_a_b_c_A": {"r²SCAN+rVV10": [0.0, 0.003, 0.013]}, "polarisation_of_the_ions'_shifts_by_formal_charges_uC_per_cm2": {"r²SCAN+rVV10": 2.3}, "mean_angle_at_the_anions_that_join_octahedra_deg": {"r²SCAN+rVV10": 153.7}, "what_explains_them_in_r²SCAN+rVV10": {"by_element": {"Sr": {"mean_bond_A": 2.655, "shortest_bond_A": 2.466, "coordination": 7.7, "largest_shift_A": 0.21}, "Cd": {"mean_bond_A": 2.319, "shortest_bond_A": 2.258, "coordination": 4.1, "largest_shift_A": 0.07}, "Zr": {"mean_bond_A": 2.098, "shortest_bond_A": 2.064, "coordination": 6.0, "largest_shift_A": 0.05}, "O": {"largest_shift_A": 0.64}}, "framework's_bonds": {"ideal": 48, "lost": 0, "new": 0}, "valence_edge": {"over_the_mean_potential_at_the_oxygen_cores_eV": 121.56, "elements'_shares": {"O": 0.96}}, "conduction_edge": {"over_the_mean_potential_at_the_oxygen_cores_eV": 125.8, "elements'_shares": {"Zr": 0.84, "Sr": 0.09, "O": 0.07}}}, "changes": {"from": "perovskite SrZrO₃, stress-free", "1000 over the mean static permittivity": {"r²SCAN+rVV10": -1.0, "methods_agree_on_the_sign": "too close to tell"}, "the permittivity between fields of ±1 MV/cm along the most polarisable axis": {"r²SCAN+rVV10": 0.7, "methods_agree_on_the_sign": "too close to tell"}, "the gap, in eV": {"r²SCAN+rVV10": -0.06, "HSE06": -0.06, "dielectric-dependent hybrid": -0.1, "methods_agree_on_the_sign": "yes"}}, "r²SCAN+rVV10_structure": {"cell_A": [[8.186, 0.0, 0.0], [0.0, 8.175, 0.022], [0.0, 0.022, 8.149]], "fractional_positions": {"Sr": "0.0000 0.9826 0.9944; 0.0000 0.4825 0.9803; 0.0000 0.4879 0.4851; 0.5000 0.0149 0.0143; 0.5000 0.0136 0.5183; 0.5000 0.5094 0.0176; 0.5000 0.5209 0.5044", "Cd": "0.0000 0.9919 0.5005", "Zr": "0.2475 0.2473 0.2506; 0.2491 0.2478 0.7496; 0.2492 0.7546 0.2529; 0.2507 0.7510 0.7497; 0.7525 0.2473 0.2506; 0.7509 0.2478 0.7496; 0.7508 0.7546 0.2529; 0.7493 0.7510 0.7497", "O": "0.2922 0.2881 0.9986; 0.0000 0.2787 0.2087; 0.2391 0.0010 0.1971; 0.1957 0.1934 0.4996; 0.0000 0.2232 0.8033; 0.2925 0.9992 0.7878; 0.2010 0.7130 0.0000; 0.0000 0.7630 0.3152; 0.2637 0.5005 0.2917; 0.3031 0.7811 0.5006; 0.0000 0.8073 0.7076; 0.2096 0.4990 0.7098; 0.7078 0.2881 0.9986; 0.5000 0.2307 0.2925; 0.7609 0.0010 0.1971; 0.8043 0.1934 0.4996; 0.5000 0.2778 0.6944; 0.7075 0.9992 0.7878; 0.7990 0.7130 0.0000; 0.5000 0.7601 0.2021; 0.7363 0.5005 0.2917; 0.6969 0.7811 0.5006; 0.5000 0.7037 0.7851; 0.7904 0.4990 0.7098"}}, "notes_on_the_results": {"doubts": ["In r²SCAN+rVV10, PBEsol and the LDA the cell is polar, so its permittivity may be a frozen ferroelectric's, and far from that at room temperature."]}, "run_times": ["a search with the learned potential PET-MAD (40 atoms): 186 s on 16 vCPUs (Intel Xeon).", "PBEsol relaxation in VASP, 3 runs (40 atoms): 409 to 639 s each on 32 vCPUs (AMD EPYC).", "PBEsol forces on displaced atoms in VASP, 8 runs (40 atoms): 1,217 to 2,403 s each on 32 vCPUs (AMD EPYC, Intel Xeon).", "r²SCAN+rVV10 relaxation in VASP, 2 runs (40 atoms): 985 to 1,786 s each on 32 vCPUs (AMD EPYC).", "PBEsol permittivity and Born charges by perturbation theory in VASP, 2 runs (40 atoms): 2,021 to 2,081 s each on 32 vCPUs (AMD EPYC).", "r²SCAN+rVV10 forces on displaced atoms in VASP, 6 runs (40 atoms): 834 to 1,283 s each on 32 vCPUs (AMD EPYC, Intel Xeon).", "r²SCAN+rVV10 relaxation under constant forces in VASP, 2 runs (40 atoms): 1,148 to 2,690 s each on 32 vCPUs (AMD EPYC, Intel Xeon).", "r²SCAN+rVV10 levels on a fine mesh in VASP (40 atoms): 768 s on 32 vCPUs (Intel Xeon).", "PBEsol relaxation under constant forces in VASP, 2 runs (40 atoms): 235 to 361 s each on 32 vCPUs (AMD EPYC, Intel Xeon).", "PBEsol levels on a fine mesh in VASP, 2 runs (40 atoms): 388 to 641 s each on 32 vCPUs (AMD EPYC, Intel Xeon).", "LDA relaxation in VASP (40 atoms): 373 s on 32 vCPUs (AMD EPYC).", "LDA forces on displaced atoms in VASP, 4 runs (40 atoms): 264 to 978 s each on 32 vCPUs (AMD EPYC, Intel Xeon).", "LDA permittivity and Born charges by perturbation theory in VASP (40 atoms): 1,734 s on 32 vCPUs (Intel Xeon).", "LDA relaxation under constant forces in VASP, 2 runs (40 atoms): 363 to 390 s each on 32 vCPUs (AMD EPYC).", "LDA levels on a fine mesh in VASP (40 atoms): 736 s on 32 vCPUs (AMD EPYC).", "HSE06 single point in VASP (40 atoms): 1,033 s on 32 vCPUs (Intel Xeon).", "dielectric-dependent hybrid single point in VASP (40 atoms): 1,035 s on 32 vCPUs (AMD EPYC)."]}